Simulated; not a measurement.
{"formula": "UOF4", "space_group": "R3m", "property": "electric field gradients and quadrupole couplings", "method": {"name": "r²SCAN", "program": "dft", "known_error": "In our tests on 74 crystals, 83 quadrupole couplings of various elements lay typically 10% from the measured ones, and within 25% four times in five, though small ones can be far off."}, "notes": ["The gradients are for atoms at rest. Vzz is the tensor's principal value of largest size. A coupling is the size of eQVzz/h, for the isotope's tabulated quadrupole moment Q (Stone, IAEA, INDC(NDS)-0833, 2021). A site's number counts its element's sites in the structure's order. The gradients are calculated with harder PAW data than usual, which can change the gradients at elements other than U by about a tenth.", "Spin–orbit coupling is left out, which can move the gradients at and beside U. In our tests it moved some heavy elements' by next to nothing, and Bi's in Bi₂Se₃ by over half.", "The remaining notes are on the crystal's structure and ground state.", "Where empty 5f levels set the gap, that in r²SCAN can be far narrower than a hybrid functional's, and we haven't tested it against measurement.", "With spin–orbit coupling a gap in r²SCAN is usually too narrow, so it needn't be nearer the real one than the gap without."], "values": {"sites": {"U": {"Vzz_1e21_V_per_m2": 69.8, "asymmetry": 0.64, "Vzz_axis": "along its bonds to F and O"}, "O": {"Vzz_1e21_V_per_m2": 2.3, "asymmetry": 0.38, "isotope": "17O", "quadrupole_coupling_size_MHz": 1.43, "highest_NQR_line_MHz": 0.417}, "F1": {"Vzz_1e21_V_per_m2": 5.82, "asymmetry": 0.22}, "F2": {"Vzz_1e21_V_per_m2": 2.94, "asymmetry": 0.5}, "F3": {"Vzz_1e21_V_per_m2": 7.43, "asymmetry": 0.16}}}, "structure": {"cell": {"a": 13.348, "c": 5.68}, "sites": [["U", "9b", 0.1379, 0.8621, 0], ["O", "9b", 0.196, 0.804, 0.2012], ["F", "9b", 0.0748, 0.9252, 0.7718], ["F", "9b", 0.0774, 0.9226, 0.261], ["F", "18c", 0.0912, 0.3801, 0.7485]], "relaxed_in": "r²SCAN", "starting_structure": "a measured one from the Crystallography Open Database"}, "ground_state": {"method": "r²SCAN", "program": "dft", "energy_above_hull_meV_per_atom": 27, "magnetic_order": "none"}, "run_times": {"this_property": ["r²SCAN single point with electric field gradients (18 atoms, 135 k-points, 800 eV cutoff): 5.6 min on 4 vCPUs (AMD EPYC)."]}}